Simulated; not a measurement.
{"formula": "InAlF4", "space_group": "I4/mcm", "property": "band gap under pressure", "method": {"name": "r²SCAN, from cells of slightly less and more volume with the shape and atoms relaxed, at 0 K", "program": "dft", "known_error": "In our tests of r²SCAN on nine mostly stiff crystals without moments, the gap's dE/d ln V was on average 1.0 eV from the measured one and its dE/dP 7 meV per GPa, though a soft crystal's error per GPa can be many times that."}, "notes": ["The remaining notes are on the crystal's structure and ground state.", "The gap of a halide in r²SCAN is typically 25 to 35% too narrow, by our tests."], "caution": "Some of these results are doubtful; see the notes after them.", "structure": {"cell": {"a": 5.072, "c": 12.762}, "sites": [["In", "4b", 0, 0.5, 0.25], ["Al", "4c", 0, 0, 0], ["F", "8f", 0, 0, 0.1392], ["F", "8h", 0.2031, 0.7031, 0]], "relaxed_in": "r²SCAN", "starting_structure": "a guess, made by putting other elements into another crystal's structure, and relaxing or resizing it with learned potentials"}, "values": {"gap_slope_with_pressure_meV_per_GPa": -17.7, "gap_slope_with_log_volume_eV": 0.97, "least_direct_gap_slope_with_log_volume_eV": 1.56, "hydrostatic_bulk_modulus_GPa": 55.0}, "ground_state": {"method": "r²SCAN", "program": "dft", "energy_above_hull_meV_per_atom": 39, "band_gap_eV": 3.33, "magnetic_order": "none"}, "notes_on_the_results": {"notes": ["With 2% less and more volume (steps of 0.02 in ln V), and the shape and atoms relaxed, the pressure changes by +1.16 and −1.04 GPa, which is a bulk modulus of 55.0 GPa. Each 1% of volume changes a by 0.30% and c by 0.41%.", "The r²SCAN gap changes by −19 meV when squeezed and by +20 meV when stretched, so dE/d ln V is 0.97 eV and dE/dP is −17.7 meV per GPa.", "The least direct gap changes by −33 meV when squeezed and by +29 meV when stretched, so its dE/d ln V is 1.56 eV and its dE/dP is −28.3 meV per GPa.", "A small strain leads to a lower energy, so the structure may be unstable, and these results are for it with its symmetry kept.", "A slope of under 1 eV in the volume is within the method's error, so even its sign is unsure.", "The remaining notes are on the crystal's structure and ground state.", "Another structure of this formula, one built by analogy with a form of TlAlF₄, in space group Imma, lies 17 meV per atom below the crystal."]}, "run_times": {"this_property": ["r²SCAN relaxation in a fixed cell, 5 runs (12 atoms, 243 k-points): from 6 s (1 step) to 10 s (4 steps) on 16 vCPUs (AMD EPYC), summing to 38 s.", "r²SCAN single point with band energies, 3 runs (12 atoms, 75 k-points, bands at 41 k-points): 7 s each on 4 vCPUs (AMD EPYC), summing to 21 s.", "Together these used 12 vCPU-minutes."]}}